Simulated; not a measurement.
{"formula": "Sr3CaIr8", "space_group": "R3m", "property": "Mössbauer parameters", "of": {"nucleus": "193Ir"}, "method": {"name": "r²SCAN", "program": "dft", "known_error": "These runs use the DFT code's usual PAW data, as the ground state did."}, "notes": ["The hyperfine field rests on the calculated magnetic order, leaves out its orbital and dipolar parts, which can be as large, and isn't given as a value. It has hardly been tested at this nucleus, and may be several times off.", "Spin–orbit coupling is left out, which can move the gradients at and beside Ir. In our tests it moved some heavy elements' by next to nothing, and Bi's in Bi₂Se₃ by over half.", "The gradients are those of the magnetic state, whose order, uneven filling of the orbitals or slight distortion can give a site a gradient or an asymmetry that the structure's symmetry forbids."], "caution": "Some of these results are doubtful; see the notes after them.", "values": {"sites": {"Ir1": {"isomer_shift_mm_per_s": 1.31, "quadrupole_splitting_mm_per_s": -2.97, "Vzz_1e21_V_per_m2": -19.3, "asymmetry": 0.0, "Vzz_axis": "along c", "contact_hyperfine_field_T": null}, "Ir2": {"isomer_shift_mm_per_s": 1.22, "quadrupole_splitting_mm_per_s": -2.47, "Vzz_1e21_V_per_m2": -16.0, "asymmetry": 0.0, "Vzz_axis": "along c", "contact_hyperfine_field_T": null}, "Ir3": {"isomer_shift_mm_per_s": 1.24, "quadrupole_splitting_mm_per_s": -2.68, "Vzz_1e21_V_per_m2": -17.3, "asymmetry": 0.04, "Vzz_axis": "at 34° to its shortest bond (to Ir)", "contact_hyperfine_field_T": null}, "Ir4": {"isomer_shift_mm_per_s": 1.28, "quadrupole_splitting_mm_per_s": -2.84, "Vzz_1e21_V_per_m2": -18.4, "asymmetry": 0.01, "Vzz_axis": "at 35° to its shortest bond (to Ir)", "contact_hyperfine_field_T": null}}, "mean_isomer_shift_mm_per_s": 1.26}, "structure": {"cell": {"a": 5.417, "c": 26.524}, "sites": [["Sr", "3a", 0, 0, 0], ["Sr", "3a", 0, 0, 0.1253], ["Sr", "3a", 0, 0, 0.5001], ["Ca", "3a", 0, 0, 0.6247], ["Ir", "3a", 0, 0, 0.3123], ["Ir", "3a", 0, 0, 0.8125], ["Ir", "9b", 0.1655, 0.8345, 0.8972], ["Ir", "9b", 0.1681, 0.8319, 0.3945]], "relaxed_in": "r²SCAN", "starting_structure": "a calculated one from the Alexandria database"}, "ground_state": {"method": "r²SCAN", "program": "dft", "energy_above_hull_meV_per_atom": 50, "magnetic_order": "ferromagnetic", "kind_of_order_is_decided_in_this_method": false}, "notes_on_the_results": {"notes": ["The parameters are for atoms at rest. Velocities are for the γ ray of 73 keV. The splitting has the sign of eQVzz, for the ground level's tabulated quadrupole moment Q of +751 mb (Stone, IAEA, INDC(NDS)-0833, 2021). A site's number counts its element's sites in the structure's order.", "At Ir1 the calculation gives a contact hyperfine field of −10.9 T, counted as positive along the crystal's net spin moment.", "At Ir2 the calculation gives a contact hyperfine field of −8.5 T, counted as positive along the crystal's net spin moment.", "At Ir3, a coarser mesh of k-points changes the quadrupole splitting by 0.15 mm/s.", "At Ir3 the calculation gives a contact hyperfine field of −9.2 T, counted as positive along the crystal's net spin moment.", "At Ir4, a coarser mesh of k-points changes the quadrupole splitting by 0.16 mm/s.", "At Ir4 the calculation gives a contact hyperfine field of −9.9 T, counted as positive along the crystal's net spin moment.", "By Löwdin's projections in the DFT code, Ir1's d orbitals hold 7.96 electrons, and dxy + dx²−y² − (dxz + dyz)/2 − dz² is +0.33, with z along the axis of Vzz; Ir3's d orbitals hold 7.97 electrons, and dxy + dx²−y² − (dxz + dyz)/2 − dz² is +0.36, with z along the axis of Vzz; Ir4's d orbitals hold 7.97 electrons, and dxy + dx²−y² − (dxz + dyz)/2 − dz² is +0.35, with z along the axis of Vzz. These counts move charge from anions to cations, so they compare only between sites with like neighbours, and to about 0.03 electron. A positive imbalance makes Vzz more positive, but uneven p orbitals, which aren't counted, often outweigh it.", "The isomer shift is against Ir metal, from the density at the nucleus by a straight line that is fitted to the measured shifts of 7 sites. So few sites make the known error itself unsure, and five of them are complex ions, which we calculated in salts of our own choice.", "The remaining notes are on the crystal's structure and ground state.", "The crystal's relaxation began in space group Cm with 12 atoms in the primitive cell, and ended within 0.03 Å of the higher symmetry of space group R3m.", "The magnetic order is undecided, since the lowest states are too close to rank with confidence. DFT often gives a metal weak moments that the real one lacks, so this one's may not be real.", "Spin–orbit coupling takes the ground state's density of states at the Fermi level from 0.64 to 0.95 per eV per atom. So large a change may come from a sharp peak, and is then unreliable.", "Spin–orbit coupling takes the ground state's largest spin moment from 0.25 to 0.08 μB."]}, "run_times": {"this_property": ["r²SCAN single point with electric field gradients (12 atoms, 864 k-points, spin-polarised): 4.0 min on 16 vCPUs (Intel Xeon).", "r²SCAN single point with electric field gradients on a coarser k-mesh as a check (12 atoms, 405 k-points, spin-polarised): 2.4 min on 16 vCPUs (Intel Xeon).", "r²SCAN single point (12 atoms, 405 k-points, spin-polarised): 96 s on 16 vCPUs (AMD EPYC).", "Together these used 2.1 vCPU-hours."]}}